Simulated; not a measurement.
{"step": "SiH3N(CH3)2* → N(CH3)2* + SiH3*", "covered_by": "N(CH3)2*, 4 in the cell, or 3.5 a nm²", "face": "NiSi₂(111)", "about": "Part of a network of reactions for the thermal atomic layer deposition of NiSi2 on itself. The slab was cut from the crystal at rev-vdW-DF2's lattice (a = 5.437 Å), and is 10.9 Å thick, with its lowest 50% of atoms held and Si outermost. In rev-vdW-DF2 it had the lowest surface energy of 18 endings of 9 low-index faces that aren't polar, each in its smallest cell, at chemical potentials midway between those of the film's equilibria with its two neighbouring solids. In rev-vdW-DF2's tests of this slab with Cl, CO and an adatom, a finer k-mesh than the energies' moved an energy of adsorption by up to 0.02 eV (2.5%), a wider cell (where the site was the same) by 0.009 eV (1.1%), and more held layers by 0.01 eV (1.2%), where the percentages are of those energies' mean size.", "method": "Plane-wave PAW DFT in our DFT code. rev-vdW-DF2 made the structures and vibrations, from starts that learned potentials proposed, and r²SCAN+rVV10, optB88-vdW and RPBE are single points on those structures. optB88-vdW is close kin to rev-vdW-DF2, so their agreement shows little. RPBE has no dispersion, so it binds large fragments too weakly, to the slab and to each other. A star marks what is adsorbed. Energies are electronic, with no zero-point energy unless they say so. PET-MAD ran with D3 dispersion. The slab is Ni36Si72, with its lowest 54 atoms held, in a cell of 1.15 nm² by 30 Å, with a dipole correction. Its k-mesh is 2×2 shifted for structures and 3×3 shifted for energies, which are extrapolated from a Gaussian smearing of 0.2 eV. Each energy had a search for lower electronic states. rev-vdW-DF2's also tested for a magnet, and the other methods have spin only where it found one. In a bond or a structure the slab's atoms are marked (s) and the layer's (l), and z is from the slab's highest atom under the layer alone. Atoms count as bonded within 1.22 times the sum of their covalent radii plus 0.1 Å, and hollows of different stacking aren't told apart. Wavenumbers are with the slab held still, so by the reduced mass the stretch of a bond to one of its atoms is too low, by up to about half where that atom is much the lighter. The layer is held still too, so the stretch of a heavy atom's bond to one of its light atoms can be several times too low. The layer's copies are spectators, and whatever the equation names is added to them. Every structure has that same count, which stay whole on the slab but are arranged anew, and its energy is taken against the layer alone, as its own search arranged it, which needn't be the lowest way. What is added can squeeze the spectators into the rest of a small cell, which can cost more than on a wide face at this coverage. Only a metal atom that is added, bare or in a complex, may bond to spectators, and not if one of its ligands is their like. Any other bond to one counts as another species, and so as another step. Whether such a layer would form, or last at a process's temperature, isn't tested here. Each reactant and product is at its lowest found, in a cell of its own with the whole layer. But SiH3N(CH3)2* was sought by landing the free molecule, so a lower form may lie behind a barrier. A path may pass through such a form, and the values still count from the given one.", "the_layer_alone_in_rev-vdW-DF2": {"copies_by_their_bonds": {"N to 1 Si": 4}}, "search": "The learned potential PET-MAD began 18 scans and 40 guesses with the bonds half made, tried tops in 112 further arrangements of the spectators, and refined the lowest. DFT tried 1 of its lowest paths, and a lower one may exist. Moves between sites, of the spectators too, are taken to be faster than the step.", "known_errors": ["Against 15 barriers of small molecules on Ru, Rh, Ir and NiAl, derived from measurements (three are those of functionals that match molecular beams, one of them RPBE), the mean absolute error was 0.41 eV (46% of the mean size) in rev-vdW-DF2, 0.50 (55%) in r²SCAN+rVV10, 0.35 (39%) in optB88-vdW and 0.16 (18%) in RPBE. On average rev-vdW-DF2 put the 7 from the gas 0.56 eV (77%) too low, the 5 splittings on the surface 0.29 eV (31%) too low and the 3 recombinations 0.28 eV (22%) too high. In rev-vdW-DF2, 29 differences between them of over 0.2 eV (0.87 on average) were 58% off, and 86% had the right sign. So rev-vdW-DF2 missed our pass mark (0.2 eV and 25%, with differences under 50% off and 85% right in sign). RPBE met it. Trends between faces are barely tested. No measured case had a halogen, a precursor or a large ligand, or was on Mo or a silicide.", "That check is of clean faces. Among spectators only two values were checked, water's binding among O on Ru and CO's barrier to burning among O on Rh (with 0.44 of a layer, against the measured 0.5), and the mean absolute error was 0.18 eV (20% of the mean size) in rev-vdW-DF2, 0.33 (37%) in r²SCAN+rVV10, 0.18 (21%) in optB88-vdW and 0.27 (30%) in RPBE. These are too few for a pass.", "A lower arrangement may exist. A fragment that is no step's reactant has seldom had such a start.", "Of 161 random states and tops on covered faces, a search twice as long from another seed found one lower by over 0.1 eV for 29 (18%), by 1.12 eV at most, and only a higher one for 25. It found one for 1 of the 2 that had none.", "In 14 random cases with no spin in the narrower cells, VASP's r²SCAN+rVV10 gave the saddles' heights over their two ends within 0.008 eV of this program's on average (1.0% of their mean size), and 0.04 eV at worst."], "outcome": "The top is a saddle that was converged on DFT's forces, with a negative curvature along its mode. DFT relaxations from its two sides gave the structures before and after it. Those could stop at 0.05 eV/Å, so either may be a shelf and no true minimum.", "top_above_the_reactants_eV": {"covered": {"rev-vdW-DF2": 1.46, "r²SCAN+rVV10": 1.37, "optB88-vdW": 1.56, "RPBE": 2.64, "range": "1.27 eV, 72% of their mean size (0.19 eV without RPBE)"}}, "top_above_the_free_molecule_eV": {"covered": {"rev-vdW-DF2": 0.99, "r²SCAN+rVV10": 0.88, "optB88-vdW": 0.92, "RPBE": 3.13, "range": "2.25 eV, 152% of their mean size (0.11 eV without RPBE)", "signs": "agree"}}, "rates": {"about": "By transition-state theory, at kT/h over the highest in free energy of the top and the two sides, with no tunnelling, diffusion or count of equivalent paths. Where two fragments meet, a constant is per site, and is to be multiplied by both coverages. The adsorbate's atoms vibrate harmonically on a rigid slab, with imaginary modes and those under 50 cm⁻¹ raised to that, which understates the entropy of what is loosely bound. They leave out the layer's own vibrations and the entropy of its arrangements. The products apart have no energy here, so no rise to them is counted.", "°C": [200, 300, 400], "forward": {"rev-vdW-DF2_zero_point_change_to_the_top_eV": 0.03, "rev-vdW-DF2_prefactor_over_the_top_at_300_°C_per_s": "5.6e+09", "log10_rate_constant_per_s": {"rev-vdW-DF2": [-6.0, -3.3, -1.4], "r²SCAN+rVV10": [-5.1, -2.6, -0.8], "optB88-vdW": [-7.0, -4.2, -2.1], "RPBE": [-18.6, -13.7, -10.3], "range": [13.5, 11.1, 9.5], "range_without_RPBE": [1.9, 1.6, 1.3]}}, "from_the_gas": {"about": "Of an ideal gas that is trapped at every collision, and then either leaves or takes this step, on 15 sites a nm². It assumes a free way to where the path begins, which may be a ready hole in the layer, so the real chance may be orders of magnitude lower.", "collisions_per_site_and_s_at_10_Pa": [9300.0, 8500.0, 7800.0], "log10_chance_per_collision_if_the_way_in_is_free": {"rev-vdW-DF2": [-17.6, -15.6, -14.1], "r²SCAN+rVV10": [-16.5, -14.6, -13.3], "optB88-vdW": [-16.9, -15.0, -13.6], "RPBE": [-40.4, -34.4, -30.2], "range": [23.9, 19.8, 16.9], "range_without_RPBE": [1.1, 1.0, 0.8]}}}, "in_rev-vdW-DF2": {"apart": {"SiH3N(CH3)2*": "it lies clear of the slab"}, "along_the_path": {"before": {"eV_against_the_top_on_the_structures_mesh": -0.52, "parting_N5–Si10_Å": 1.81, "bonded": "N to 1 Si"}, "top": {"eV_against_the_top_on_the_structures_mesh": 0.0, "parting_N5–Si10_Å": 2.38, "bonded": "N to 1 Si; Si to 1 Si"}, "after": {"eV_against_the_top_on_the_structures_mesh": -0.5, "parting_N5–Si10_Å": 3.33, "bonded": "N to 1 Si; Si to 1 Si"}}, "at_the_top": {"bonds_to_the_slab_Å": {"N5–Si(s)": [1.85], "Si10–Si(s)": [2.4]}, "own_bonds_Å": {"C1–N5": 1.47, "N5–C6": 1.46, "N5–Si10": 2.38, "Si10–H11": 1.52, "Si10–H12": 1.52, "Si10–H13": 1.5}, "bader_charge_e": -0.52, "bader_charges_e": {"C1": 0.3, "N5": -1.39, "C6": 0.31, "Si10": 2.11}, "work_function_eV": {"the_layer_alone": 3.8, "with_it": 3.71}, "wavenumbers_cm-1": "253i 135 146 166 184 209 230 242 260 331 373 417 460 520 805 862 900 952 1044 1052 1082 1131 1161 1200 1384 1401 1410 1426 1431 1463 1903 2002 2062 2902 2918 2960 2985 2994 3032", "to_the_nearest_spectators_Å": ["H9–H(l) 1.97", "H4–H(l) 1.97", "H13–H(l) 2.00"], "structure_Å": "C1 0.00 0.00 2.68; H2 -0.01 0.36 3.72; H3 1.02 -0.30 2.40; H4 -0.65 -0.88 2.61; N5 -0.53 1.04 1.79; C6 -0.29 2.40 2.25; H7 -0.97 3.08 1.72; H8 -0.53 2.47 3.33; H9 0.74 2.74 2.09; Si10 -2.89 0.75 1.86; H11 -2.32 -0.61 1.49; H12 -3.56 0.40 3.17; H13 -2.73 2.23 2.04; Si(s) -0.33 0.72 -0.02; Si(s) -4.22 0.66 -0.15; H(l) 2.68 2.47 1.93; H(l) -0.39 -2.79 2.18; H(l) -4.44 3.29 1.99"}}, "notes": ["SiH3N(CH3)2* is bound differently on the clean face (N to 1 Si), so the two faces' values are of unlike states.", "The clean face's top is no saddle.", "In RPBE the reactant lies above the free molecule at this structure, so barriers and rates from that state mean little there."], "run_times": ["a search for a fragment's layers with the learned potential PET-MAD (189 atoms): 6,676 s on 16 vCPUs (AMD EPYC).", "anneals by molecular dynamics, and relaxations with a learned potential, and not DFT (144 atoms): 36 s on one shared H100.", "relaxations with a learned potential, and not DFT (144 atoms): 2 s on one shared H100.", "rev-vdW-DF2 relaxation of a slab in our DFT code, 5 runs (144 atoms): 121 to 499 s each on 16 vCPUs (AMD EPYC, Intel Xeon).", "rev-vdW-DF2 single point on a slab in our DFT code, with a search for lower electronic states, 4 runs (144 to 157 atoms): 51 to 737 s each on 16 vCPUs (AMD EPYC, Intel Xeon).", "a search for a fragment's poses with the learned potential PET-MAD (121 atoms): 1,033 s on 16 vCPUs (AMD EPYC).", "a search for a step's saddles with the learned potential PET-MAD, 2 runs (121 to 157 atoms): 2,678 to 4,965 s each on 16 vCPUs (AMD EPYC).", "a search for a fragment's poses among spectators with the learned potential PET-MAD (157 atoms): 1,162 s on 16 vCPUs (Intel Xeon).", "rev-vdW-DF2 search for a saddle and its ends in our DFT code, with the learned potential PET-MAD choosing the steps (157 atoms): 1,692 s on 16 vCPUs (Intel Xeon).", "r²SCAN+rVV10 single point on a slab in our DFT code, with a search for lower electronic states, 2 runs (144 to 157 atoms): 219 to 678 s each on 16 vCPUs (AMD EPYC, Intel Xeon).", "optB88-vdW single point on a slab in our DFT code, with a search for lower electronic states, 2 runs (144 to 157 atoms): 58 to 83 s each on 16 vCPUs (AMD EPYC, Intel Xeon).", "RPBE single point on a slab in our DFT code, with a search for lower electronic states, 2 runs (144 to 157 atoms): 65 to 77 s each on 16 vCPUs (AMD EPYC, Intel Xeon).", "rev-vdW-DF2 force constants of an adsorbate by finite differences in our DFT code, 3 runs (157 atoms): 716 to 1,114 s each on 16 vCPUs (Intel Xeon)."]}